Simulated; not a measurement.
{"formula": "InGeSe3", "space_group": "P-31m", "property": "refractive index and optical absorption", "method": {"name": "r²SCAN+rVV10 by independent particles, moved to HSE06's gap, without excitons, local fields, phonons or spin–orbit coupling", "program": "dft", "known_error": "In our tests on 54 crystals with direct gaps over 1.2 eV, it missed the refractive index measured below the gap by 3% on average, while Abbe numbers were about a quarter too high, and absorption near the edge was often only half the measured."}, "notes": ["Local fields would lower the index and the absorption most for light polarised perpendicular to its layers. In our tests on four layered semiconductors, that index less the one within the layers was 0.2 to 0.6 too high, so a large birefringence may be half the real one, and a small one many times too small or of the wrong sign.", "The onsets share the error of HSE06's gap. In our tests on 150 semiconductors to which it gave 1 to 4 eV, HSE06 missed the measured gap by 0.3 eV on average, and was up to about 1 eV too narrow in ionic ones."], "caution": "Some of these results are doubtful; see the notes after them.", "values": {"refractive_index_at_long_wavelengths": 2.91, "electronic_permittivity": 8.45, "refractive_index_at_589_nm": 3.39, "refractive_index_at_589_nm_by_polarisation": {"across c": 3.54, "along c": 3.08}, "birefringence_at_long_wavelengths": 0.3, "birefringence_at_589_nm": 0.457, "abbe_number": null, "onset_of_direct_absorption_at_1_per_μm_eV": 2.08, "onset_above_band_gap_eV": 0.68, "onset_of_direct_absorption_at_10_per_μm_eV": 2.6, "direct_absorption_at_589_nm_per_μm": 1.4, "efficiency_of_an_ideal_solar_cell_0.5_μm_thick_by_direct_absorption_percent": 13.5}, "structure": {"cell": {"a": 6.6, "c": 6.791}, "sites": [["In", "2c", "1/3", "2/3", 0], ["Ge", "2e", 0, 0, 0.174], ["Se", "6k", 0.3459, 0, 0.2621]], "relaxed_in": "r²SCAN+rVV10", "starting_structure": "a calculated one, made by putting other elements into a structure from the Materials Project or the Crystallography Open Database and relaxing it with the learned potential PET-OMat"}, "ground_state": {"method": "r²SCAN+rVV10", "program": "dft", "energy_above_hull_meV_per_atom": 0, "magnetic_order": "none"}, "notes_on_the_results": {"notes": ["Every transition is moved up by 0.39 eV, which makes the least direct gap 1.84 eV, as in HSE06. The band gap in HSE06 is 1.40 eV, and without phonons nothing is absorbed between the two.", "The transition across r²SCAN+rVV10's least direct gap, at Γ, is forbidden or nearly so: its Kane energy 2|p|²/m is under 0.01 eV. The first transition at that point whose mean Kane energy is 1 eV or more lies 0.23 eV higher.", "Some polarisation reaches 1 per μm at 2.06 eV, and at 2.40 eV all of them do, a spread of 0.34 eV. By axis, it is first reached at 2.06 eV across c and 2.40 eV along c.", "Up to 9 eV, the mean ε₂, smoothed, has peaks of 9.8 at 3.6 eV, 10 at 4.4 eV and 11 at 5.1 eV.", "Light of 589 nm lies above the direct gap, so the index there is the real part of a complex one, which we haven't tested and which can change fast with the wavelength. The mean index rises by 0.5093 from 656 to 486 nm, for an Abbe number of 4.7, which doesn't count, since the crystal absorbs at or near those wavelengths.", "Sunlight (AM1.5G) offers 33.0 mA/cm² above the band gap of 1.40 eV, of which a film 500 nm thick on a mirror, with no reflection at its front, absorbs 13.6. With only the radiative loss of a perfect absorber with that gap, a film's efficiency would be 13.5%. That counts only direct absorption. With so indirect a gap a real film also absorbs with a phonon's help, as silicon does, and could be far more efficient.", "The remaining notes are on the crystal's structure and ground state.", "At its size, the gap in r²SCAN+rVV10 is typically 20 to 40% too narrow, by our tests, and can be under half the real one."]}, "run_times": {"this_property": ["HSE06 single point with band energies (10 atoms, 4×4×4 k-mesh, bands at 1 k-point): 64 s on 16 vCPUs (Intel Xeon).", "r²SCAN+rVV10 single point with independent-particle optics, 2 runs (10 atoms, 81 k-points): 18 s (1 k-point for the optics, 16 empty bands) and 3.7 min (47 empty bands) on 4 vCPUs (AMD EPYC).", "Together these used 33 vCPU-minutes."]}}